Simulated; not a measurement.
{"material": "amorphous SiO₂/largely crystalline HfO₂ with an oxide layer of 50% Ca and 50% Zr", "family": "dipole layers between amorphous silica and largely crystalline hafnia", "design": {"dopant": "Zr", "codopant": "Ca", "share": 50}, "added_cations_1e14_per_cm2": {"Ca": 3.63, "Zr": 3.63}, "method": "Learned potentials made this structure. NEP89 quenched the two films, and PET-MAD relaxed them, and then, with every mass set to 25 u, melted the middle of the stack at 5000 K, held it at 3200 K for 4.5 ps, cooled it to 1400 K in 9 ps and then to 100 K, and relaxed it. r²SCAN at 500 eV (PAW, Γ point, dipole correction) then relaxed it for up to 12 steps, towards 0.12 eV/Å. Atoms tagged 0 stayed where the potentials put them, and those tagged 2 moved as one body. The undoped stacks' and crystalline oxides' values were calculated beforehand in the DFT code, with the same PAW files. A threshold shift is the vacuum step of a blank, which is the same stack with a layer of HfO₂, less this stack's.", "check_against_measurements": "This method missed its check: for six elements, differences between mean shifts were 0.32 V off, where 0.25 was allowed and predicting no change gives 0.44. That supports a large change's direction, and not its size. The other quantities are unchecked. No measured shift was compared for Ca. No measured shift was compared for Zr.", "limits": "There is no silicon channel, gate metal or fixed charge, and the layer was put at the interface by hand. The potentials have no explicit long-range electrostatics. PET-MAD's energies favour large dipoles more than r²SCAN's do, so it probably exaggerates differences between layers. The slab's free faces can set its gap. The melt's height is fixed by an assumed volume for each oxide, which the added thickness mostly repeats.", "note": "This is one small glass. Its step scatters from glass to glass by 0.6 to 1.2 V, depending on the layer, so only the mean of many is a prediction. A state's shares are as the DFT code divides it among the atoms, and another division would give other shares.", "zero_of_the_shifts": "The blank only adds HfO₂ to HfO₂, which should shift nothing, yet its vacuum step lies 0.26 ± 0.05 V from that of the stack with no layer, for an unknown cause. So the zero of these shifts is unsure by about that much, and those from the blank were mostly more negative than the measured ones.", "threshold_shift_of_all_cells_V": {"mean": -0.482, "standard_error": 0.075, "cells": 127, "mean_from_the_stack_with_no_layer": -0.213}, "r2SCAN": {"vacuum_step_hafnia_less_silica_eV": -1.137, "slab_gap_eV": 4.161, "highest_filled_state_shares": {"O": 0.95, "Si": 0.0, "Hf": 0.04, "Zr": 0.0, "Ca": 0.01}, "lowest_empty_state_shares": {"O": 0.43, "Si": 0.0, "Hf": 0.51, "Zr": 0.06, "Ca": 0.0}, "threshold_shift_V": -0.485, "largest_force_left_eV_per_angstrom": 0.246, "dopants": {"Ca": {"effective_coordination_number": 5.19, "oxygen_bond_angstrom": 2.362, "share_of_its_oxygens_on_Si": 0.5, "share_of_its_oxygens_on_Hf": 0.6}, "Zr": {"effective_coordination_number": 6.22, "oxygen_bond_angstrom": 2.134, "share_of_its_oxygens_on_Si": 0.37, "share_of_its_oxygens_on_Hf": 0.58}}, "Si_O_Si_bridges": 41, "oxygens_on_one_Si": 14, "O_O_bonds": 0}, "structure_from_the_learned_potentials": {"cell_angstrom": [10.5, 10.5, 29.0], "elements": "O Si O Si O O O Si Si Si Si O O O O O O O Si O O O O O O O O Si Si O O O Si Si Si Si O O O O O Si O Si Si O O Si O O O Si Si Si O O Si O O O O O O O O O O Si Si O O Si O O O O Hf O Hf O Hf O O O O O O O Hf O O O O Hf O Hf Hf Hf Hf Hf O O O O O O O O Hf Hf O O O O O O O O Hf Hf O O Hf O Hf O O Hf O Hf O Hf O O Hf O Hf O Hf Hf O Hf O O O O O O Zr Ca Zr Ca Zr O O O Zr Ca O Ca O O O O", "tags": "11100011011101111000110011011101001011001111000111100000000100000100000112211211111112122112122122112222121111211122211212222222211211212212112211111111111111111111", "positions_angstrom": [[8.453, 4.482, 12.575], [1.425, 8.637, 15.867], [6.724, 2.551, 10.104], [8.991, 2.382, 6.514], [5.299, 9.043, 7.413], [9.316, 6.219, 5.428], [3.569, 9.859, 12.621], [8.395, 0.366, 11.839], [4.609, 7.704, 7.996], [1.817, 5.493, 11.185], [6.244, 2.338, 11.646], [1.857, 9.626, 9.929], [9.418, 9.768, 7.775], [9.829, 0.207, 12.574], [6.882, 5.678, 9.798], [2.903, 5.383, 12.351], [4.317, 5.178, 9.757], [3.86, 3.095, 8.301], [1.38, 1.75, 6.873], [6.755, 5.609, 5.42], [3.063, 1.6, 13.578], [4.847, 7.653, 9.571], [10.026, 8.776, 5.427], [5.055, 3.831, 6.162], [6.614, 5.845, 14.01], [8.56, 0.746, 10.242], [8.08, 2.36, 7.868], [5.438, 6.264, 10.25], [9.388, 5.566, 11.827], [8.98, 7.013, 12.45], [10.437, 7.407, 7.626], [7.737, 9.391, 12.252], [5.292, 5.45, 6.094], [2.692, 6.386, 6.445], [2.476, 0.574, 9.508], [8.342, 5.941, 9.054], [5.981, 3.735, 12.406], [9.398, 5.485, 10.175], [0.071, 2.704, 6.786], [8.96, 0.892, 5.809], [1.947, 4.401, 9.965], [3.497, 0.912, 12.189], [0.451, 5.132, 12.063], [1.111, 8.483, 10.799], [9.948, 10.167, 6.277], [8.339, 5.241, 7.613], [8.464, 3.611, 5.595], [7.555, 1.504, 9.174], [0.945, 8.532, 12.408], [1.842, 7.025, 10.567], [2.537, 1.353, 10.932], [4.161, 2.634, 6.779], [5.199, 0.071, 7.928], [8.218, 5.172, 5.994], [0.951, 0.298, 6.275], [2.693, 2.35, 6.107], [10.4, 7.28, 5.995], [2.547, 5.174, 7.538], [3.906, 0.121, 8.906], [10.153, 8.528, 10.115], [8.208, 7.57, 8.894], [5.4, 6.366, 7.461], [3.919, 6.022, 5.411], [6.625, 0.3, 8.636], [1.715, 1.569, 8.436], [4.955, 1.408, 11.664], [4.995, 1.237, 6.802], [9.597, 8.398, 8.625], [3.162, 4.442, 8.866], [3.12, 7.67, 7.339], [1.366, 6.71, 5.593], [7.059, 4.4, 13.445], [5.959, 9.588, 19.977], [1.958, 9.754, 23.585], [1.959, 6.256, 23.589], [7.157, 0.47, 17.218], [10.224, 3.913, 16.574], [1.956, 2.754, 23.586], [4.692, 9.191, 18.336], [0.814, 6.534, 19.877], [3.164, 1.44, 19.654], [8.533, 2.092, 19.351], [2.023, 10.084, 15.449], [3.087, 9.822, 19.522], [1.229, 1.685, 19.192], [4.363, 4.507, 21.576], [9.015, 2.414, 16.367], [9.613, 4.512, 21.574], [3.109, 8.005, 23.161], [2.388, 7.424, 15.245], [0.488, 9.615, 19.982], [9.616, 8.004, 21.576], [10.42, 8.643, 15.244], [3.105, 1.005, 23.158], [6.884, 1.007, 21.772], [2.892, 6.424, 16.978], [0.523, 9.754, 22.056], [5.774, 6.256, 22.06], [1.869, 8.238, 19.542], [7.56, 8.014, 19.525], [9.61, 1.011, 21.573], [1.638, 4.507, 21.771], [9.649, 9.758, 23.524], [9.647, 2.759, 23.525], [8.522, 0.135, 14.894], [9.651, 6.256, 23.531], [9.966, 10.459, 17.24], [3.538, 7.416, 18.622], [4.06, 10.204, 14.735], [8.121, 4.101, 19.653], [6.888, 4.508, 21.77], [9.065, 7.983, 17.997], [3.559, 3.3, 19.247], [6.554, 8.222, 17.793], [4.359, 1.006, 21.575], [7.21, 6.256, 23.588], [4.4, 9.757, 23.533], [5.84, 6.236, 19.968], [7.328, 1.596, 15.476], [8.355, 1.007, 23.157], [8.298, 9.962, 19.515], [4.4, 6.254, 23.529], [8.359, 8.005, 23.16], [1.643, 8.006, 21.77], [3.106, 4.504, 23.16], [7.207, 2.758, 23.587], [6.89, 8.005, 21.771], [5.77, 2.757, 22.059], [7.209, 9.755, 23.586], [10.003, 0.647, 19.073], [4.235, 9.26, 16.49], [5.771, 9.755, 22.06], [6.149, 2.877, 19.991], [7.912, 8.139, 14.834], [0.52, 2.757, 22.056], [1.332, 8.106, 17.461], [8.357, 4.507, 23.159], [1.634, 1.006, 21.769], [10.085, 6.28, 18.27], [0.522, 6.257, 22.06], [4.782, 0.852, 18.511], [5.061, 4.601, 19.041], [4.365, 8.012, 21.578], [4.397, 2.756, 23.528], [4.514, 5.312, 17.176], [7.178, 3.522, 14.782], [9.84, 4.223, 18.615], [5.49, 6.788, 11.782], [6.788, 0.937, 19.221], [2.126, 3.59, 13.495], [9.574, 8.807, 13.384], [0.165, 1.003, 15.257], [8.349, 9.295, 16.581], [7.45, 1.557, 12.459], [9.229, 5.602, 16.425], [8.485, 6.162, 19.612], [6.644, 7.759, 13.23], [3.348, 7.558, 12.851], [1.317, 5.341, 17.277], [6.932, 5.734, 16.305], [6.88, 4.364, 18.125], [0.909, 3.165, 15.202], [5.496, 0.972, 14.966], [5.082, 8.484, 14.083]]}, "structure_after_r2SCAN": {"cell_angstrom": [10.5, 10.5, 29.0], "elements": "O Si O Si O O O Si Si Si Si O O O O O O O Si O O O O O O O O Si Si O O O Si Si Si Si O O O O O Si O Si Si O O Si O O O Si Si Si O O Si O O O O O O O O O O Si Si O O Si O O O O Hf O Hf O Hf O O O O O O O Hf O O O O Hf O Hf Hf Hf Hf Hf O O O O O O O O Hf Hf O O O O O O O O Hf Hf O O Hf O Hf O O Hf O Hf O Hf O O Hf O Hf O Hf Hf O Hf O O O O O O Zr Ca Zr Ca Zr O O O Zr Ca O Ca O O O O", "tags": "11100011011101111000110011011101001011001111000111100000000100000100000112211211111112122112122122112222121111211122211212222222211211212212112211111111111111111111", "positions_angstrom": [[8.523, 4.52, 12.441], [1.895, 8.751, 15.55], [6.868, 2.615, 10.096], [8.991, 2.382, 6.514], [5.299, 9.043, 7.413], [9.316, 6.219, 5.428], [3.785, 9.869, 12.476], [8.641, 0.418, 11.683], [4.609, 7.704, 7.996], [1.924, 5.432, 11.243], [6.423, 2.356, 11.625], [1.876, 9.617, 9.853], [9.418, 9.768, 7.775], [10.135, 0.26, 12.237], [6.901, 5.617, 9.751], [3.068, 5.332, 12.351], [4.346, 5.167, 9.73], [3.86, 3.095, 8.301], [1.38, 1.75, 6.873], [6.755, 5.609, 5.42], [3.416, 1.618, 13.48], [4.865, 7.64, 9.571], [10.026, 8.776, 5.427], [5.055, 3.831, 6.162], [6.822, 5.921, 13.945], [8.661, 0.772, 10.099], [8.08, 2.36, 7.868], [5.481, 6.234, 10.203], [9.494, 5.621, 11.747], [9.07, 7.077, 12.322], [10.437, 7.407, 7.626], [7.957, 9.486, 12.113], [5.292, 5.45, 6.094], [2.692, 6.386, 6.445], [2.483, 0.572, 9.492], [8.342, 5.941, 9.054], [6.044, 3.719, 12.439], [9.457, 5.493, 10.107], [0.071, 2.704, 6.786], [8.96, 0.892, 5.809], [1.992, 4.364, 9.994], [3.707, 0.917, 12.069], [0.526, 5.253, 12.054], [1.224, 8.422, 10.719], [9.948, 10.167, 6.277], [8.339, 5.241, 7.613], [8.464, 3.611, 5.595], [7.573, 1.508, 9.137], [1.15, 8.544, 12.324], [1.992, 6.972, 10.55], [2.663, 1.35, 10.898], [4.161, 2.634, 6.779], [5.199, 0.071, 7.928], [8.218, 5.172, 5.994], [0.951, 0.298, 6.275], [2.693, 2.35, 6.107], [10.4, 7.28, 5.995], [2.547, 5.174, 7.538], [3.906, 0.121, 8.906], [10.236, 8.446, 10.086], [8.208, 7.57, 8.894], [5.4, 6.366, 7.461], [3.919, 6.022, 5.411], [6.625, 0.3, 8.636], [1.715, 1.569, 8.436], [5.183, 1.368, 11.535], [4.995, 1.237, 6.802], [9.597, 8.398, 8.625], [3.162, 4.442, 8.866], [3.12, 7.67, 7.339], [1.366, 6.71, 5.593], [7.2, 4.466, 13.388], [6.796, 9.786, 19.564], [2.806, 9.938, 23.141], [2.807, 6.44, 23.145], [7.869, 0.796, 16.757], [10.924, 4.023, 16.042], [2.804, 2.937, 23.142], [5.41, 9.263, 18.052], [1.579, 6.663, 19.477], [3.942, 1.577, 19.241], [9.302, 2.245, 18.886], [2.516, 10.199, 15.222], [3.851, 9.949, 19.238], [2.016, 1.896, 18.813], [5.211, 4.69, 21.132], [9.695, 2.656, 15.366], [10.46, 4.695, 21.131], [3.956, 8.188, 22.717], [2.842, 7.6, 14.843], [1.242, 9.81, 19.548], [10.464, 8.187, 21.132], [10.858, 8.714, 15.054], [3.953, 1.188, 22.714], [7.731, 1.19, 21.328], [3.674, 6.744, 16.564], [1.37, 9.938, 21.612], [6.621, 6.439, 21.616], [2.583, 8.38, 19.155], [8.334, 8.08, 19.108], [10.457, 1.194, 21.129], [2.486, 4.69, 21.327], [10.497, 9.942, 23.08], [10.495, 2.942, 23.082], [9.15, 0.102, 14.522], [10.498, 6.439, 23.087], [10.724, 10.808, 16.788], [4.251, 7.498, 18.366], [4.517, 10.175, 14.536], [8.9, 4.268, 19.197], [7.735, 4.691, 21.326], [9.76, 8.016, 17.541], [4.42, 3.413, 18.836], [7.245, 8.356, 17.433], [5.207, 1.189, 21.132], [8.058, 6.439, 23.145], [5.248, 9.94, 23.089], [6.69, 6.473, 19.521], [7.886, 1.64, 14.925], [9.202, 1.19, 22.713], [9.061, 10.098, 18.772], [5.248, 6.437, 23.085], [9.207, 8.189, 22.716], [2.49, 8.189, 21.326], [3.953, 4.687, 22.716], [8.054, 2.941, 23.143], [7.738, 8.188, 21.328], [6.617, 2.941, 21.615], [8.056, 9.938, 23.142], [10.799, 0.86, 18.66], [4.688, 9.075, 16.257], [6.618, 9.938, 21.616], [6.966, 3.06, 19.536], [8.272, 8.22, 14.652], [1.368, 2.94, 21.612], [1.961, 8.228, 17.142], [9.205, 4.69, 22.715], [2.482, 1.189, 21.325], [10.922, 6.384, 17.789], [1.37, 6.44, 21.616], [5.508, 0.916, 18.056], [5.817, 4.822, 18.591], [5.213, 8.195, 21.134], [5.244, 2.939, 23.084], [5.227, 5.532, 16.763], [7.291, 3.552, 14.682], [10.59, 4.326, 18.067], [5.648, 6.734, 11.726], [7.526, 1.124, 18.747], [3.668, 3.787, 13.868], [9.83, 8.922, 13.273], [0.949, 1.27, 14.548], [9.114, 9.57, 16.385], [7.717, 1.627, 12.41], [10.058, 5.784, 15.92], [9.325, 6.284, 19.209], [6.978, 7.776, 13.024], [3.58, 7.6, 12.605], [2.159, 5.573, 16.844], [7.772, 6.252, 16.036], [7.642, 4.64, 17.716], [1.878, 3.324, 14.971], [6.01, 0.904, 14.662], [5.413, 8.509, 13.823]]}, "run_times": ["melt and quench of 2 cells with the learned potential PET-MAD, 64 runs (164 atoms): 1,963 to 5,732 s each on 4 vCPUs (AMD EPYC, Intel Xeon).", "r²SCAN relaxation, 127 runs (164 atoms): 104 to 916 s each on 16 vCPUs (AMD EPYC, Intel Xeon).", "HSE06 single point, 4 runs (164 atoms): 477 to 692 s each on 16 vCPUs (AMD EPYC, Intel Xeon)."]}